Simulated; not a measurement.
{"formula": "CaMg14CrO16", "space_group": "Pmmm", "property": "Bader charges", "method": {"name": "r²SCAN+U (U = 1 eV on Cr), with Bader's analysis of the density", "program": "our DFT code", "known_error": "In our tests on over 100 crystals, our DFT code's and VASP's mean charges of an element differed by 0.01 e in the median, and by about 0.3 e at most, in perchlorates, where our DFT code's match a calculation with all the electrons."}, "notes": ["Sites are numbered by element in the order of the structure's list, and are given only where an element's atoms differ by 0.05 e or more.", "A Bader charge is not an oxidation state: in a salt it's usually smaller, and in an alloy it also counts how the atoms share the space.", "Our own script averages the atoms' charges, and gives any maximum of the density on a bond between two like atoms of a non-metal or metalloid to those atoms.", "The remaining notes are on the crystal's structure and ground state.", "In our tests on oxides, the gap in r²SCAN with a U missed measured ones by 0.5 eV on average, and was about as often too wide as too narrow.", "r²SCAN+U can choose the wrong magnetic order, or give one to a crystal that really has none.", "With a U, an order of the d orbitals can distort a crystal far more than it really does."], "caution": "The crystal's structure or ground state is in some doubt; see the notes after the results.", "values": {"mean_charges_e": {"Ca": 1.47, "Mg": 1.74, "Cr": 1.41, "O": -1.71}, "charges_of_unlike_sites_e": {"O1": -1.64, "O2": -1.74, "O3": -1.74, "O4": -1.64, "O5": -1.7, "O6": -1.68, "O7": -1.7, "O8": -1.71, "O9": -1.75}, "mean_basin_volumes_Å3": {"Ca": 9.7, "Mg": 4.6, "Cr": 9.3, "O": 14.2}}, "structure": {"cell": {"a": 4.281, "b": 8.461, "c": 8.582}, "sites": [["Ca", "1a", 0, 0, 0], ["Mg", "1c", 0, 0, 0.5], ["Mg", "1e", 0, 0.5, 0], ["Mg", "2o", 0.5, 0.2557, 0], ["Mg", "2p", 0.5, 0.2513, 0.5], ["Mg", "2s", 0.5, 0, 0.2561], ["Mg", "2t", 0.5, 0.5, 0.2474], ["Mg", "4u", 0, 0.2545, 0.251], ["Cr", "1g", 0, 0.5, 0.5], ["O", "1b", 0.5, 0, 0], ["O", "1d", 0.5, 0, 0.5], ["O", "1f", 0.5, 0.5, 0], ["O", "1h", 0.5, 0.5, 0.5], ["O", "2m", 0, 0.2619, 0], ["O", "2n", 0, 0.2541, 0.5], ["O", "2q", 0, 0, 0.2645], ["O", "2r", 0, 0.5, 0.2392], ["O", "4v", 0.5, 0.2501, 0.2509]], "relaxed_in": "r²SCAN+U (U = 1 eV on Cr)", "starting_structure": "a calculated one from the Materials Project"}, "ground_state": {"method": "r²SCAN+U", "program": "our DFT code", "energy_above_hull_meV_per_atom": 74, "magnetic_order": "ferromagnetic", "kind_of_order_is_decided_in_this_method": false}, "notes_on_the_results": {"notes": ["The remaining notes are on the crystal's structure and ground state.", "The crystal's relaxation began in space group P4/mmm with 32 atoms in the primitive cell, and didn't keep that symmetry.", "The lowest calculated mixture of competing phases rests on the fitted energy of Cr, with which that metal's compounds are usually off by 0.1 eV for each of its atoms, and seldom by over 0.3. Alloys and other metal-rich compounds of Cr are left out in r²SCAN+U, and one of them might lower the mixture.", "The magnetic order is undecided, since the lowest states are too close to rank with confidence.", "The gap depends on the order: in r²SCAN+U and on the same k-points, another state, with opposed spins and no net moment, has a gap that is 0.07 eV wider."]}, "run_times": {"this_property": ["Our DFT code, r²SCAN+U single point with Bader charges (32 atoms, 160 k-points, spin-polarised): 61 s on 16 vCPUs (Intel Xeon)."]}}